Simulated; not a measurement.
{"formula": "B2O3", "space_group": "Cmc2_1", "property": "point defect", "of": {"defect": "F on O's site", "site": ["O", "4a", 0, 0.2453, 0.9325]}, "method": {"name": "DD-RSH-CAM supercell at one k-point, with the atoms held where r²SCAN left them after a search in PBEsol, and corrected for its size", "program": "VASP 6.6.1, with our DFT code for the band gap and the permittivities, and pydefect 0.10.1 for the correction", "known_error": "Seventeen donors' levels were 0.19 eV from measured ones on average, but the six deeper than 0.1 eV were 0.4 off and the worst 1.7."}, "notes": ["The study in r²SCAN has these doubts. A charge more negative than −1 would be unusual for this defect, and isn't counted. Its last electrons may be trapped on the host's atoms beside it. Whether a charge more negative than −1 is stable isn't known, since that turns on an energy that this method can't give. The hybrid ran only on its structures, so a level beside a charge of −3 isn't settled here either.", "Only the nearest neighbours are listed, so longer bonds may be left out.", "In our tests on nine oxides of Zn, Cd or main-group metals, DD-RSH-CAM's gap was always wider than the measured one, by 0.7 eV on average. So this gap may be too wide, and levels may lie nearer one edge or both than is given.", "The remaining notes are on the crystal's structure and ground state.", "The measured crystal that matches it was made under high pressure, and may be only metastable at normal pressure.", "A real form can lie above another if it is made at high pressure or temperature. DFT can also misrank two forms, as r²SCAN puts rutile above anatase, and hcp Co above bcc.", "The gap in r²SCAN is typically 20 to 30% too narrow, by our tests."], "caution": "Some of these results are doubtful; see the notes after them.", "values": {"host_band_gap_eV": 12.96, "stable_charges": [1, -1], "further_charges_may_be_stable": true, "transition_levels": [{"charges": "+1/-1", "above_valence_band_eV": 7.59, "below_conduction_band_eV": 5.37}]}, "structure": {"cell": {"a": 7.809, "b": 4.617, "c": 4.132}, "sites": [["B", "8b", 0.1651, 0.1591, 0], ["O", "4a", 0, 0.2453, 0.9325], ["O", "8b", 0.2091, 0.1304, 0.3505]], "relaxed_in": "r²SCAN", "starting_structure": "a measured one from the Crystallography Open Database"}, "ground_state": {"method": "r²SCAN", "program": "our DFT code", "energy_above_hull_meV_per_atom": 11, "magnetic_order": "none"}, "notes_on_the_results": {"notes": ["Charges from +1 to −3 were calculated, in a supercell of 120 atoms whose images lie 10.0 Å apart. There, at one mean-value k-point, away from Γ, VASP relaxed 19 defect structures with PBEsol, and then, with r²SCAN, the best at each charge that the defect held. A relaxation stops, often at its first step in the second functional, once it is predicted to gain under 4 meV more in the first or 8 meV in the second, and that gain is counted. One that runs out of steps may have up to 50 meV left. The size correction (after Kumagai and Oba) uses a static permittivity of 6.1 to 6.3 by axis. Of two sites it is on the one that is lowest at a charge of +1, by 1.00 eV in PBEsol. Its other charges were started only there, and on another site its levels may differ.", "VASP then ran DD-RSH-CAM on five of the defect's structures and on the perfect cell, with the atoms held. Those are the states that were stable in r²SCAN or might become so, and the hybrid hasn't tested any other charge. The valence-band top is the perfect cell's highest level, moved by r²SCAN's step from its k-point to the true top, and the gap of 13.0 eV is DD-RSH-CAM's by our DFT code. DD-RSH-CAM's share of exact exchange falls from 100% at short range to 35% at long range, which is the inverse of the crystal's electronic permittivity, and is half way between at 0.3 Å.", "As the Fermi level rises through the gap, the defect's charge seems to go from +1 to −1, then −3. (+1/−1) lies 7.59 eV above the valence-band top and 5.37 eV below the conduction-band bottom. It takes more than one electron at once (negative U), and there the charge 0 lies 0.85 eV higher. (−1/−3) isn't settled, and came out 9.18 eV above the valence-band top and 3.78 eV below the conduction-band bottom. It takes more than one electron at once (negative U), and there the charge −2 lies 0.73 eV higher.", "Counting from the valence-band top, the study from r²SCAN's energies, in HSE06's gap of 10.6 eV, has (+1/−1) at 5.89 eV; (−1/−3) at 7.53 eV. That puts (+1/−1) 4.74 eV and (−1/−3) 3.11 eV below HSE06's conduction-band bottom. Not all of that study's levels are settled.", "At a charge of +1, it has 2 B at 1.55 to 1.58 Å, where O had 2 B at 1.38 Å. At a charge of −1, it has 1 B at 1.35 Å, where O had 2 B at 1.38 Å (of which 1 B is now 2.55 Å away), and lies 0.4 Å off the site, and 2 B atoms have moved 0.8 to 1.0 Å off their sites. At a charge of −3, it has 1 B at 1.33 Å, where O had 2 B at 1.38 Å (of which 1 B is now 2.25 Å away), and lies 1.3 Å off the site, and one B atom has moved 1.1 Å off its site.", "At a charge of −3, DD-RSH-CAM leaves a force of 1.1 eV/Å, net of any in the perfect cell, on an atom, so that state might gain up to some tenths of an eV by relaxing.", "The remaining notes are on the crystal's structure and ground state.", "The crystal lies 11 meV per atom above another structure of this formula, a measured one (COD 1510796) in space group P3_121."]}, "run_times": {"this_property": ["Our DFT code, r²SCAN DFPT permittivity and Born charges with their ground state (10 atoms, 120 k-points, further k-points of its own for the field's response): 10 s on 4 vCPUs (AMD EPYC).", "Our DFT code, RPA@r²SCAN dielectric matrix at one q-point with its ground state (10 atoms, 6 k-points, 669 empty bands, 150 eV screening cutoff): 10 s on 4 vCPUs (AMD EPYC).", "Our DFT code, DD-RSH-CAM single point (10 atoms, 64 k-points): 12 s on 16 vCPUs (AMD EPYC).", "Our DFT code, DD-RSH-CAM's screened stand-in single point with band energies (10 atoms, 64 k-points, bands at 4 k-points): 20 s on 16 vCPUs (AMD EPYC).", "Our DFT code, r²SCAN single point (10 atoms, 120 k-points): 6 s on 4 vCPUs (AMD EPYC).", "Our DFT code, HSE06 single point with band energies (10 atoms, 64 k-points, bands at 4 k-points): 16 s on 16 vCPUs (AMD EPYC).", "Our DFT code, r²SCAN single point with band energies (10 atoms, 7×7×7 k-mesh, bands at 4 k-points): 8 s on 4 vCPUs (AMD EPYC).", "Our DFT code, r²SCAN DFPT Γ-point phonons, permittivity and Born charges with their ground state (10 atoms, 120 k-points, further k-points of its own for the field's response): 11 s on 16 vCPUs (AMD EPYC).", "pydefect, finite-size charge corrections, 24 runs: 2 to 4 s each on 4 vCPUs, summing to 64 s.", "Its runs, timed or not, include those on the perfect crystal, and the semilocal search for the defect's structures."]}}